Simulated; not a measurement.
{"fragment": "Ti(N(CH3)2)4", "formula": "TiC8H24N4", "face": "C54-TiSi₂(111)", "about": "Part of a network of reactions for the thermal atomic layer deposition of TiSi2 on itself. The slab was cut from the crystal at rev-vdW-DF2's lattice (a = 4.805, b = 8.267, c = 8.541 Å), and is 6.9 Å thick, with its lowest 42% of atoms held and Si outermost. In rev-vdW-DF2 it had the lowest surface energy of 26 endings of 9 low-index faces that aren't polar, each in its smallest cell, at chemical potentials midway between those of the film's equilibria with its two neighbouring solids. In rev-vdW-DF2's tests of this slab with Cl, CO and an adatom, a finer k-mesh than the energies' moved an energy of adsorption by up to 0.01 eV (1.1%), a wider cell (where the site was the same) by 0.006 eV (0.5%), and more held layers by 0.04 eV (3.5%), where the percentages are of those energies' mean size. The film is taken to be this form of the crystal, though it may grow in another, or be amorphous.", "method": "Plane-wave PAW DFT. rev-vdW-DF2 made the structures and vibrations, from starts that learned potentials proposed, and r²SCAN+rVV10, optB88-vdW and RPBE are single points on those structures. optB88-vdW is close kin to rev-vdW-DF2, so their agreement shows little, and RPBE has no dispersion, so it binds large fragments too weakly. A star marks what is adsorbed. Each fragment is alone in its cell on a clean face, where a film that grows is crowded and rough. Energies are electronic, with no zero-point energy unless they say so. The slab is Ti32Si64, with its lowest 40 atoms held, in a cell of 1.82 nm² by 27.5 Å, with a dipole correction. Its k-mesh is 2×2 shifted for structures and 2×2 shifted for energies, which are extrapolated from a Gaussian smearing of 0.2 eV. Each energy had a search for lower electronic states. rev-vdW-DF2's also tested for a magnet, and the other methods have spin only where it found one. Free molecules and solids were relaxed in rev-vdW-DF2 too, in cells and meshes of their own, and each method has one cutoff for them and the slab. Atoms count as bonded within 1.22 times the sum of their covalent radii plus 0.1 Å, and hollows of different stacking aren't told apart. Wavenumbers are with the slab held still, so by the reduced mass the stretch of a bond to one of its atoms is too low, by up to about half where that atom is much the lighter.", "search": "The learned potential PET-MAD relaxed 112 starts, which were made by bringing the free molecule down onto the face, so a form that lies behind a barrier isn't among them. It then tried 96 changes to the lowest. Another learned potential relaxed 144 more starts. DFT relaxed 5 of the proposed structures. Its state came from none of those searches' starts, but from a second search or a saddle's descent. Its metal stayed off the slab. ", "known_errors": ["Against 9 binding energies of H, O and small molecules on Ru, Rh and Ir, derived from measurements, the mean absolute error was 0.33 eV (29% of the mean size) in rev-vdW-DF2, 0.49 (43%) in r²SCAN+rVV10, 0.33 (29%) in optB88-vdW and 0.29 (25%) in RPBE. In rev-vdW-DF2, all of them were too strong. RPBE's error is mostly that of NH₃ and two alkanes, which it binds too weakly or not at all. In rev-vdW-DF2, 7 differences between them of over 0.2 eV (0.61 on average) were 25% off, and 100% had the right sign. So rev-vdW-DF2 missed our pass mark (0.2 eV and 25%, with differences under 50% off and 85% right in sign). Trends between faces are barely tested. No measured case had a halogen, a precursor or a large ligand, or was on Mo or a compound.", "In all 26 whole reactions that were checked against tabulated enthalpies (of metal halides, carbonyls and RuO₄), all four methods put the way from the gaseous precursor to the film too far uphill, by a mean 1.6 to 1.9 eV a molecule (47% to 57% of the mean size). Their spread doesn't show this error, and how it's shared among the steps is unknown.", "A random 75 early fragments were searched again, about three times as hard and from another seed. In rev-vdW-DF2 that found a state over 0.1 eV lower (3% of a mean formation energy) in 6 of them, by at most 0.8 eV. The larger ones among them had had about 50 to 65 starts on PET-MAD, where later ones have 112."], "adsorption_energy_eV": {"reaction": "Ti(N(CH3)2)4(g) → Ti(N(CH3)2)4*", "rev-vdW-DF2": -1.86, "r²SCAN+rVV10": -2.03, "optB88-vdW": -1.98, "RPBE": 0.38, "range": "2.41 eV, 154% of their mean size (0.17 eV without RPBE)", "signs": "differ, but only by RPBE's"}, "formation_energy_eV": {"reaction": "Ti(solid) + 8 CH4(g) + 4 NH3(g) → Ti(N(CH3)2)4* + 10 H2(g)", "rev-vdW-DF2": 3.95, "r²SCAN+rVV10": 4.65, "optB88-vdW": 3.48, "RPBE": 8.1, "range": "4.62 eV, 92% of their mean size (1.17 eV without RPBE)", "signs": "agree"}, "desorption": {"about": "Whole, by detailed balance with an ideal gas, assuming that every collision sticks with no barrier, on 15 sites a nm². It may react sooner. The adsorbate's atoms vibrate harmonically on a rigid slab, with imaginary modes and those under 50 cm⁻¹ raised to that, which understates the entropy of what is loosely bound.", "°C": [200, 300, 400], "rev-vdW-DF2_zero_point_change_on_adsorbing_eV": 0.16, "free_energy_of_adsorption_at_10_Pa_eV": {"rev-vdW-DF2": [0.04, 0.41, 0.78], "r²SCAN+rVV10": [-0.13, 0.24, 0.61], "optB88-vdW": [-0.08, 0.29, 0.66]}, "log10_rate_constant_per_s": {"rev-vdW-DF2": [4.2, 7.3, 9.5], "r²SCAN+rVV10": [2.3, 5.8, 8.2], "optB88-vdW": [2.8, 6.2, 8.6], "range": [1.9, 1.5, 1.3]}, "unbound_at_this_structure_or_too_weakly_bound_for_a_rate_in": ["RPBE"]}, "in_rev-vdW-DF2": {"bonded": "Ti to 2 Si and 1 Ti; N to 1 Si (×2)", "bonds_to_the_slab_Å": {"Ti1–Si(s)": [2.94, 3.17], "Ti1–Ti(s)": [3.18], "N6–Si(s)": [1.86], "N33–Si(s)": [1.88]}, "own_bonds_Å": {"Ti1–N6": 2.31, "C2–N6": 1.48, "N6–C7": 1.47, "Ti1–N15": 1.92, "C11–N15": 1.45, "N15–C16": 1.46, "Ti1–N24": 1.91, "C20–N24": 1.45, "N24–C25": 1.45, "Ti1–N33": 2.3, "C29–N33": 1.48, "N33–C34": 1.48}, "bader_charge_e": -0.59, "bader_charges_e": {"Ti1": 1.74, "C2": 0.31, "N6": -1.38, "C7": 0.31, "C11": 0.33, "N15": -1.09, "C16": 0.33, "C20": 0.34, "N24": -1.09, "C25": 0.31, "C29": 0.29, "N33": -1.37, "C34": 0.3}, "work_function_eV": {"clean": 4.68, "with_it": 3.58}, "d_band_centre_of_the_bonded_atoms_when_clean_eV": 1.13, "largest_move_of_a_slab_atom_Å": 0.35, "wavenumbers_cm-1": "47 48 57 65 71 81 114 127 131 141 153 167 187 194 208 220 226 238 240 245 251 254 262 272 289 297 310 314 322 338 349 370 392 436 457 483 496 546 571 875 889 926 935 1012 1019 1033 1034 1049 1053 1069 1069 1092 1097 1099 1102 1119 1127 1129 1130 1197 1203 1224 1226 1378 1380 1382 1382 1401 1402 1403 1404 1408 1410 1419 1421 1423 1427 1430 1433 1436 1440 1445 1447 1448 1454 1458 1460 2853 2854 2863 2866 2889 2891 2892 2893 2894 2896 2907 2908 2951 2955 2963 2977 2978 3004 3010 3019 3024 3030 3031 3033", "poses_and_their_eV_above_it_on_the_structures_mesh": [["Ti to 2 Si and 1 Ti; N to 1 Si (×2)", 0.0], ["N to 1 Si", 0.5], ["N to 1 Si", 0.55], ["Ti to 2 Si; N to 1 Si (×2)", 0.93]], "structure_Å": "Ti1 0.00 0.00 2.19; C2 -3.17 0.09 2.76; H3 -3.07 1.14 2.46; H4 -4.20 -0.24 2.50; H5 -3.04 0.01 3.85; N6 -2.18 -0.76 2.06; C7 -2.44 -2.16 2.44; H8 -2.21 -2.30 3.51; H9 -3.50 -2.42 2.26; H10 -1.83 -2.84 1.84; C11 0.59 -2.90 2.96; H12 0.03 -3.51 3.70; H13 1.64 -3.25 2.96; H14 0.19 -3.11 1.96; N15 0.53 -1.49 3.28; C16 1.05 -1.25 4.62; H17 2.01 -1.78 4.76; H18 0.35 -1.64 5.39; H19 1.22 -0.18 4.81; C20 -0.84 1.46 4.69; H21 -0.85 0.44 5.10; H22 -0.10 2.06 5.25; H23 -1.84 1.90 4.90; N24 -0.57 1.47 3.27; C25 -0.87 2.77 2.70; H26 -0.27 3.57 3.17; H27 -0.68 2.79 1.61; H28 -1.94 3.04 2.84; C29 3.19 -0.22 2.41; H30 3.19 -0.39 3.49; H31 3.02 -1.17 1.88; H32 4.20 0.15 2.12; N33 2.16 0.77 2.04; C34 2.44 2.04 2.77; H35 3.48 2.35 2.60; H36 2.28 1.90 3.85; H37 1.78 2.84 2.41; Ti(s) 0.02 0.19 -0.98; Si(s) 2.20 1.09 0.19; Si(s) -2.15 -0.42 0.23"}, "run_times": ["a search for a fragment's poses with the learned potential PET-MAD (133 atoms): 2,240 s on 16 vCPUs (AMD EPYC).", "relaxations with a learned potential, and not DFT (133 atoms): 70 s on one shared H100.", "rev-vdW-DF2 relaxation of a slab, 6 runs (96 to 133 atoms): 48 to 613 s each on 16 vCPUs (AMD EPYC).", "rev-vdW-DF2 single point on a slab, with a search for lower electronic states, 3 runs (96 to 133 atoms): 40 to 355 s each on 16 vCPUs (AMD EPYC).", "r²SCAN+rVV10 single point on a slab, with a search for lower electronic states, 2 runs (96 to 133 atoms): 135 to 206 s each on 16 vCPUs (AMD EPYC).", "optB88-vdW single point on a slab, with a search for lower electronic states, 2 runs (96 to 133 atoms): 49 to 65 s each on 16 vCPUs (AMD EPYC).", "RPBE single point on a slab, with a search for lower electronic states, 2 runs (96 to 133 atoms): 27 to 66 s each on 16 vCPUs (AMD EPYC).", "rev-vdW-DF2 force constants of an adsorbate by finite differences in the DFT code, 7 runs (133 atoms): 988 to 1,436 s each on 16 vCPUs (AMD EPYC, Intel Xeon)."]}